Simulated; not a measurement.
{"formula": "AgInS2", "space_group": "Pna2_1", "property": "core-level shift in X-ray photoemission", "of": {"line": "S 2p", "reference": "2H-TaS₂, in space group 194"}, "method": {"name": "r²SCAN without spin–orbit coupling, with a core electron taken out of one atom in a supercell of 32 atoms, and the valence electrons relaxed (ΔSCF). Our own script subtracts the reference crystal's result", "program": "VASP 6.6.1, with our DFT code and pydefect 0.10.1 for a charged supercell's images", "known_error": "In our tests on 31 lines of mostly covalent crystals with a gap and no oxygen or halogen, it missed the measured shifts by 0.3 eV on average, usually too high, and by about 0.9 in diamond, AlN and ZnS, while in ionic oxides most shifts were about 1 eV too high."}, "notes": ["The hole leaves the supercell charged. The screening part includes a correction of +0.35 eV for its periodic images, with the electrons' permittivity of 6.3 to 6.5 that our DFT code gives in r²SCAN.", "Counted from the valence band's top, as the known error's measurements of such crystals are too, a shift tells as much of that top as of the atom's charge. Counted from the Fermi level, as most spectra are, the line would lie higher by up to that top's real distance from the conduction band. The top is r²SCAN's, whose error differs between kinds of state, so a small shift between two crystals with unlike tops may be the functional's.", "The sites of S are numbered as the structure lists them, and a value without a site is the mean over its atoms.", "A positive shift is a higher binding energy than the reference's. The initial-state part is from the level's depth in the ground state, and the screening part is positive where the hole is screened less well than in the reference. Satellites, vibrations and surfaces are left out.", "The level's depth is from the crystal's own cell, and the screening part from two runs of the supercell with the same settings, with the hole and without. There the hole's atom is a species of its own, and the others may have softer PAW files.", "The reference was calculated at its measured structure.", "The remaining notes are on the crystal's structure and ground state.", "r²SCAN puts Cu's and Ag's filled d levels too high, so such a compound's gap is typically 0.6 to 1.1 eV too narrow, and can close."], "structure": {"cell": {"a": 7.049, "b": 8.297, "c": 6.744}, "sites": [["Ag", "4a", 0.0883, 0.124, 0], ["In", "4a", 0.0771, 0.6258, -0.0046], ["S", "4a", 0.0719, 0.6217, 0.3637], ["S", "4a", 0.0892, 0.1285, 0.3786]], "relaxed_in": "r²SCAN", "starting_structure": "a measured one from the Crystallography Open Database"}, "values": {"binding_energy_from_the_valence_band_top_eV": 161.21, "binding_energy_shift_eV": 0.4, "initial_state_part_eV": -0.06, "screening_part_eV": 0.46, "binding_energy_from_the_valence_band_top_by_site_eV": {"S1": 161.21, "S2": 161.21}, "binding_energy_shift_by_site_eV": {"S1": 0.4, "S2": 0.4}, "initial_state_part_by_site_eV": {"S1": -0.07, "S2": -0.05}, "screening_part_by_site_eV": {"S1": 0.47, "S2": 0.46}, "counted_from": "the valence band's top", "reference_counted_from": "the Fermi level"}, "ground_state": {"method": "r²SCAN", "program": "our DFT code", "energy_above_hull_meV_per_atom": 0, "magnetic_order": "none"}, "run_times": {"this_property": ["Our DFT code, r²SCAN DFPT permittivity and Born charges with their ground state (16 atoms, 96 k-points, 504-point k-mesh for the density and further k-points of its own for the field's response): 2.5 min on 16 vCPUs (AMD EPYC).", "pydefect, image-charge correction: 1 s on 4 vCPUs (Intel Xeon).", "Its runs, timed or not, include those on its reference."]}}